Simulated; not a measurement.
{"material": "amorphous Hf₀.₈Sr₀.₂O₁.₃₁N₀.₃₃ on 4H-SiC", "family": "amorphous insulators on GaN and silicon carbide", "design": {"channel": "4H-SiC", "host": "Hf", "guest": "Sr", "share": 0.2, "nitrogen": 0.2}, "what": "one periodic stack of amorphous Hf₀.₈Sr₀.₂O₁.₃₁N₀.₃₃ and 4H-SiC(0001), with two interfaces", "formula": "Hf29Sr7C120H24N14O56Si120", "method": "Quenched from the melt with the learned potential PET-MAD, and partly relaxed in r²SCAN with the channel's inner planes held. The barriers use this stack's line-up, HSE06 edges for the channel, and dielectric-dependent PBE0 edges for the vibrating glass. The channel is two mirrored halves, whose backs are capped with hydrogen and face each other across a gap.", "check_against_measurements": {"summary": "Barriers for holes were compared with 18 photoemission values from three groups, mostly of simple oxides on GaN. A change of insulator within one group's values was 0.63 eV off, against 1.03 eV for predicting no change, but among the metal oxides alone it was hardly better than predicting no change. Barriers for electrons failed the same check (1.6 eV off, no better than no change), and oxynitrides, the interface's own dipole and the other properties are unchecked.", "properties": {"barrier for holes": {"bar": "missed, with an error in a change of 0.63 eV, where 0.5 was allowed and predicting no change gives 1.03", "least_change_taken_as_resolved": "0.65 eV"}}, "failed": {"barrier for electrons": "an error in a change of 1.63 eV, against a bar of 0.50 and 1.60 for predicting no change"}}, "known_limit": "Against 12 measured cases on GaN and SiC, ten of this method's conduction edges were within about 0.8 eV, as often high as low. MgO's was about 3 eV too low, and that of an oxide of Al and Ti 1.5 eV too high. So a change in the barrier for electrons between insulators was no better than predicting none.", "caveats": ["By our own rule, a cell is partly crystallised if its cations' strongest Bragg peak is over half a perfect crystal's. Glassy ones have 0.15 to 0.4 of it, and some lie between.", "The hybrid's gaps of these glasses can miss those of real films by about 2 eV either way. Silica's is 9.9 eV against a measured 8.9 (Afanas'ev and Stesmans, 2000), and MgO's barriers on GaN are 2.3 eV for holes and 0.1 for electrons, against a measured 1.2 and 2.8 (Supardan and colleagues, 2019)."], "against_photoemission": "This very pair wasn't compared. In the check's HfO₂ on 4H-SiC, the insulator's conduction edge over the channel's valence edge is 0.23 eV above one group's measured value, and the barrier for holes is 0.57 eV above one group's measured value. Nitrogen moves the valence edge, and this design may miss by another amount.", "quench_ps": 13.8, "partly_crystallised": false, "strongest_bragg_peak_of_the_cations": 0.394, "barriers_ev": {"electrons": 0.692, "holes": 0.853}, "r2scan_gap_at_one_k_point_ev": 1.728, "largest_force_left_ev_angstrom": 0.202, "structure_from_learned_potential": {"lattice_angstrom": [[9.228, 5.328, 0.0], [-9.228, 5.328, 0.0], [0.0, 0.0, 44.395]], "sites_fractional": [["Si", 0.9972, 0.4994, 0.6162], ["Si", 0.1746, 0.8344, 0.6183], ["Si", 0.0032, 0.0016, 0.6184], ["Si", 0.1672, 0.3322, 0.6196], ["Si", 0.3318, 0.66, 0.6174], ["Si", 0.336, 0.1703, 0.6197], ["Si", 0.4997, 0.4988, 0.6188], ["Si", 0.6697, 0.8343, 0.618], ["Si", 0.5015, 0.0024, 0.6095], ["Si", 0.6658, 0.3351, 0.6179], ["Si", 0.8327, 0.6692, 0.6155], ["Si", 0.8351, 0.1654, 0.6187], ["C", 0.1678, 0.6655, 0.6032], ["C", 0.3354, 0.0035, 0.603], ["C", 0.1684, 0.1671, 0.604], ["C", 0.3327, 0.4965, 0.6033], ["C", 0.5005, 0.8329, 0.6042], ["C", 0.5003, 0.3336, 0.6035], ["C", 0.6644, 0.6678, 0.6028], ["C", 0.8347, 0.9998, 0.6039], ["C", 0.6705, 0.1687, 0.6036], ["C", 0.8315, 0.5003, 0.6026], ["C", 0.0055, 0.8357, 0.6039], ["C", 0.9996, 0.3316, 0.6039], ["Si", 0.1664, 0.666, 0.5607], ["Si", 0.3328, 0.001, 0.56], ["Si", 0.1672, 0.1674, 0.5613], ["Si", 0.3326, 0.4984, 0.561], ["Si", 0.5001, 0.8324, 0.5601], ["Si", 0.4996, 0.3338, 0.5611], ["Si", 0.6659, 0.6668, 0.5606], ["Si", 0.8342, 0.0, 0.561], ["Si", 0.6681, 0.1679, 0.56], ["Si", 0.8326, 0.5001, 0.5604], ["Si", 0.0013, 0.8341, 0.561], ["Si", 0.0004, 0.3327, 0.5611], ["C", 0.1667, 0.5, 0.5465], ["C", 0.3333, 0.8333, 0.5465], ["C", 0.1667, 1.0, 0.5465], ["C", 0.3333, 0.3333, 0.5465], ["C", 0.5, 0.6667, 0.5465], ["C", 0.5, 0.1667, 0.5465], ["C", 0.6667, 0.5, 0.5465], ["C", 0.8333, 0.8333, 0.5465], ["C", 0.6667, 1.0, 0.5465], ["C", 0.8333, 0.3333, 0.5465], ["C", 0.0, 0.6667, 0.5465], ["C", 0.0, 0.1667, 0.5465], ["Si", 0.1667, 0.5, 0.5039], ["Si", 0.3333, 0.8333, 0.5039], ["Si", 0.1667, 1.0, 0.5039], ["Si", 0.3333, 0.3333, 0.5039], ["Si", 0.5, 0.6667, 0.5039], ["Si", 0.5, 0.1667, 0.5039], ["Si", 0.6667, 0.5, 0.5039], ["Si", 0.8333, 0.8333, 0.5039], ["Si", 0.6667, 1.0, 0.5039], ["Si", 0.8333, 0.3333, 0.5039], ["Si", 0.0, 0.6667, 0.5039], ["Si", 0.0, 0.1667, 0.5039], ["C", 0.1667, 0.6667, 0.4896], ["C", 0.3333, 0.0, 0.4896], ["C", 0.1667, 0.1667, 0.4896], ["C", 0.3333, 0.5, 0.4896], ["C", 0.5, 0.8333, 0.4896], ["C", 0.5, 0.3333, 0.4896], ["C", 0.6667, 0.6667, 0.4896], ["C", 0.8333, 0.0, 0.4896], ["C", 0.6667, 0.1667, 0.4896], ["C", 0.8333, 0.5, 0.4896], ["C", 0.0, 0.8333, 0.4896], ["C", 0.0, 0.3333, 0.4896], ["Si", 0.1667, 0.6667, 0.4471], ["Si", 0.3333, 0.0, 0.4471], ["Si", 0.1667, 0.1667, 0.4471], ["Si", 0.3333, 0.5, 0.4471], ["Si", 0.5, 0.8333, 0.4471], ["Si", 0.5, 0.3333, 0.4471], ["Si", 0.6667, 0.6667, 0.4471], ["Si", 0.8333, 0.0, 0.4471], ["Si", 0.6667, 0.1667, 0.4471], ["Si", 0.8333, 0.5, 0.4471], ["Si", 0.0, 0.8333, 0.4471], ["Si", 0.0, 0.3333, 0.4471], ["C", 1.0, 0.5, 0.4331], ["C", 0.1667, 0.8333, 0.4331], ["C", 0.0, 0.0, 0.4331], ["C", 0.1667, 0.3333, 0.4331], ["C", 0.3333, 0.6667, 0.4331], ["C", 0.3333, 0.1667, 0.4331], ["C", 0.5, 0.5, 0.4331], ["C", 0.6667, 0.8333, 0.4331], ["C", 0.5, 1.0, 0.4331], ["C", 0.6667, 0.3333, 0.4331], ["C", 0.8333, 0.6667, 0.4331], ["C", 0.8333, 0.1667, 0.4331], ["Si", 1.0, 0.5, 0.3904], ["Si", 0.1667, 0.8333, 0.3904], ["Si", 0.0, 0.0, 0.3904], ["Si", 0.1667, 0.3333, 0.3904], ["Si", 0.3333, 0.6667, 0.3904], ["Si", 0.3333, 0.1667, 0.3904], ["Si", 0.5, 0.5, 0.3904], ["Si", 0.6667, 0.8333, 0.3904], ["Si", 0.5, 1.0, 0.3904], ["Si", 0.6667, 0.3333, 0.3904], ["Si", 0.8333, 0.6667, 0.3904], ["Si", 0.8333, 0.1667, 0.3904], ["C", 0.1667, 0.6667, 0.3762], ["C", 0.3333, 0.0, 0.3762], ["C", 0.1667, 0.1667, 0.3762], ["C", 0.3333, 0.5, 0.3762], ["C", 0.5, 0.8333, 0.3762], ["C", 0.5, 0.3333, 0.3762], ["C", 0.6667, 0.6667, 0.3762], ["C", 0.8333, 0.0, 0.3762], ["C", 0.6667, 0.1667, 0.3762], ["C", 0.8333, 0.5, 0.3762], ["C", 0.0, 0.8333, 0.3762], ["C", 0.0, 0.3333, 0.3762], ["H", 0.1667, 0.6667, 0.3521], ["H", 0.3333, 0.0, 0.3521], ["H", 0.1667, 0.1667, 0.3521], ["H", 0.3333, 0.5, 0.3521], ["H", 0.5, 0.8333, 0.3521], ["H", 0.5, 0.3333, 0.3521], ["H", 0.6667, 0.6667, 0.3521], ["H", 0.8333, 0.0, 0.3521], ["H", 0.6667, 0.1667, 0.3521], ["H", 0.8333, 0.5, 0.3521], ["H", 0.0, 0.8333, 0.3521], ["H", 0.0, 0.3333, 0.3521], ["Si", 0.9967, 0.5015, 0.9994], ["Si", 0.1655, 0.8337, 0.0], ["Si", 0.9983, 0.0007, 0.0086], ["Si", 0.1603, 0.3324, 0.9988], ["Si", 0.3306, 0.6664, 0.9997], ["Si", 0.333, 0.1719, 0.0017], ["Si", 0.4977, 0.5, 0.9972], ["Si", 0.6588, 0.8328, 0.9973], ["Si", 0.4969, 0.0038, 0.9993], ["Si", 0.665, 0.3365, 0.9993], ["Si", 0.8297, 0.6695, 0.9992], ["Si", 0.8307, 0.1721, 0.9971], ["C", 0.1646, 0.6671, 0.0142], ["C", 0.3304, 0.0021, 0.0146], ["C", 0.1644, 0.1692, 0.015], ["C", 0.3294, 0.4981, 0.0129], ["C", 0.4969, 0.8349, 0.0135], ["C", 0.4998, 0.3365, 0.0141], ["C", 0.6636, 0.6697, 0.0127], ["C", 0.8294, 0.0014, 0.0119], ["C", 0.6658, 0.1688, 0.0136], ["C", 0.8315, 0.5039, 0.0138], ["C", 0.9985, 0.8334, 0.0146], ["C", 0.996, 0.3336, 0.0135], ["Si", 0.1667, 0.6665, 0.0566], ["Si", 0.3335, 0.0002, 0.0567], ["Si", 0.1671, 0.168, 0.0579], ["Si", 0.3326, 0.4998, 0.0559], ["Si", 0.4993, 0.8331, 0.0562], ["Si", 0.5008, 0.3344, 0.0565], ["Si", 0.6653, 0.6667, 0.0557], ["Si", 0.8315, 0.0002, 0.0568], ["Si", 0.6669, 0.1676, 0.0561], ["Si", 0.8326, 0.5004, 0.0563], ["Si", 0.9998, 0.8324, 0.0576], ["Si", 0.9991, 0.3338, 0.0562], ["C", 0.1667, 0.5, 0.0708], ["C", 0.3333, 0.8333, 0.0708], ["C", 0.1667, 1.0, 0.0708], ["C", 0.3333, 0.3333, 0.0708], ["C", 0.5, 0.6667, 0.0708], ["C", 0.5, 0.1667, 0.0708], ["C", 0.6667, 0.5, 0.0708], ["C", 0.8333, 0.8333, 0.0708], ["C", 0.6667, 1.0, 0.0708], ["C", 0.8333, 0.3333, 0.0708], ["C", 0.0, 0.6667, 0.0708], ["C", 0.0, 0.1667, 0.0708], ["Si", 0.1667, 0.5, 0.1134], ["Si", 0.3333, 0.8333, 0.1134], ["Si", 0.1667, 1.0, 0.1134], ["Si", 0.3333, 0.3333, 0.1134], ["Si", 0.5, 0.6667, 0.1134], ["Si", 0.5, 0.1667, 0.1134], ["Si", 0.6667, 0.5, 0.1134], ["Si", 0.8333, 0.8333, 0.1134], ["Si", 0.6667, 1.0, 0.1134], ["Si", 0.8333, 0.3333, 0.1134], ["Si", 0.0, 0.6667, 0.1134], ["Si", 0.0, 0.1667, 0.1134], ["C", 0.1667, 0.6667, 0.1276], ["C", 0.3333, 0.0, 0.1276], ["C", 0.1667, 0.1667, 0.1276], ["C", 0.3333, 0.5, 0.1276], ["C", 0.5, 0.8333, 0.1276], ["C", 0.5, 0.3333, 0.1276], ["C", 0.6667, 0.6667, 0.1276], ["C", 0.8333, 0.0, 0.1276], ["C", 0.6667, 0.1667, 0.1276], ["C", 0.8333, 0.5, 0.1276], ["C", 0.0, 0.8333, 0.1276], ["C", 0.0, 0.3333, 0.1276], ["Si", 0.1667, 0.6667, 0.1702], ["Si", 0.3333, 0.0, 0.1702], ["Si", 0.1667, 0.1667, 0.1702], ["Si", 0.3333, 0.5, 0.1702], ["Si", 0.5, 0.8333, 0.1702], ["Si", 0.5, 0.3333, 0.1702], ["Si", 0.6667, 0.6667, 0.1702], ["Si", 0.8333, 0.0, 0.1702], ["Si", 0.6667, 0.1667, 0.1702], ["Si", 0.8333, 0.5, 0.1702], ["Si", 0.0, 0.8333, 0.1702], ["Si", 0.0, 0.3333, 0.1702], ["C", 1.0, 0.5, 0.1842], ["C", 0.1667, 0.8333, 0.1842], ["C", 0.0, 0.0, 0.1842], ["C", 0.1667, 0.3333, 0.1842], ["C", 0.3333, 0.6667, 0.1842], ["C", 0.3333, 0.1667, 0.1842], ["C", 0.5, 0.5, 0.1842], ["C", 0.6667, 0.8333, 0.1842], ["C", 0.5, 1.0, 0.1842], ["C", 0.6667, 0.3333, 0.1842], ["C", 0.8333, 0.6667, 0.1842], ["C", 0.8333, 0.1667, 0.1842], ["Si", 1.0, 0.5, 0.2269], ["Si", 0.1667, 0.8333, 0.2269], ["Si", 0.0, 0.0, 0.2269], ["Si", 0.1667, 0.3333, 0.2269], ["Si", 0.3333, 0.6667, 0.2269], ["Si", 0.3333, 0.1667, 0.2269], ["Si", 0.5, 0.5, 0.2269], ["Si", 0.6667, 0.8333, 0.2269], ["Si", 0.5, 1.0, 0.2269], ["Si", 0.6667, 0.3333, 0.2269], ["Si", 0.8333, 0.6667, 0.2269], ["Si", 0.8333, 0.1667, 0.2269], ["C", 0.1667, 0.6667, 0.2411], ["C", 0.3333, 0.0, 0.2411], ["C", 0.1667, 0.1667, 0.2411], ["C", 0.3333, 0.5, 0.2411], ["C", 0.5, 0.8333, 0.2411], ["C", 0.5, 0.3333, 0.2411], ["C", 0.6667, 0.6667, 0.2411], ["C", 0.8333, 0.0, 0.2411], ["C", 0.6667, 0.1667, 0.2411], ["C", 0.8333, 0.5, 0.2411], ["C", 0.0, 0.8333, 0.2411], ["C", 0.0, 0.3333, 0.2411], ["H", 0.1667, 0.6667, 0.2652], ["H", 0.3333, 0.0, 0.2652], ["H", 0.1667, 0.1667, 0.2652], ["H", 0.3333, 0.5, 0.2652], ["H", 0.5, 0.8333, 0.2652], ["H", 0.5, 0.3333, 0.2652], ["H", 0.6667, 0.6667, 0.2652], ["H", 0.8333, 0.0, 0.2652], ["H", 0.6667, 0.1667, 0.2652], ["H", 0.8333, 0.5, 0.2652], ["H", 0.0, 0.8333, 0.2652], ["H", 0.0, 0.3333, 0.2652], ["O", 0.9151, 0.0278, 0.7643], ["Hf", 0.8155, 0.0249, 0.8052], ["Hf", 0.1456, 0.0744, 0.8826], ["O", 0.6763, 0.344, 0.9627], ["Hf", 0.9287, 0.8476, 0.7488], ["O", 0.6735, 0.8405, 0.6558], ["O", 0.8099, 0.4895, 0.7836], ["O", 0.4498, 0.0018, 0.846], ["N", 0.1695, 0.5296, 0.7047], ["Sr", 0.6512, 0.4987, 0.8782], ["N", 0.6774, 0.9843, 0.7229], ["O", 0.8644, 0.5357, 0.9063], ["N", 0.5044, 0.503, 0.6573], ["O", 0.3453, 0.3245, 0.708], ["Sr", 0.1668, 0.6966, 0.7618], ["Hf", 0.1611, 0.6556, 0.9384], ["O", 0.1692, 0.2802, 0.7557], ["Hf", 0.5639, 0.0868, 0.7449], ["O", 0.6059, 0.6899, 0.8547], ["O", 0.9862, 0.0973, 0.8605], ["O", 0.8302, 0.1596, 0.6559], ["Hf", 0.6705, 0.6549, 0.682], ["O", 0.2035, 0.6155, 0.8943], ["Hf", 0.954, 0.2286, 0.7498], ["O", 0.8634, 0.3382, 0.7214], ["O", 0.6593, 0.3221, 0.654], ["O", 0.6472, 0.847, 0.9605], ["O", 0.8706, 0.6241, 0.8439], ["O", 0.5129, 0.6646, 0.709], ["Hf", 0.2291, 0.4044, 0.7935], ["O", 0.1128, 0.7759, 0.9054], ["Hf", 0.3023, 0.858, 0.8785], ["O", 0.8517, 0.8468, 0.7043], ["O", 0.7061, 0.5071, 0.7011], ["O", 0.1687, 0.0438, 0.7247], ["O", 0.7134, 0.0152, 0.846], ["Hf", 0.4049, 0.1458, 0.8186], ["O", 0.1827, 0.2692, 0.8958], ["O", 0.3959, 0.0771, 0.776], ["N", 0.164, 0.7441, 0.8428], ["O", 0.4721, 0.8684, 0.9023], ["Hf", 0.8745, 0.3639, 0.8033], ["Hf", 0.5198, 0.2913, 0.6874], ["N", 0.8987, 0.3654, 0.8508], ["Hf", 0.6395, 0.0001, 0.9327], ["O", 0.5056, 0.1032, 0.7015], ["Hf", 0.0019, 0.1839, 0.9301], ["Hf", 0.8248, 0.357, 0.934], ["O", 0.8517, 0.8696, 0.8226], ["O", 0.0472, 0.8392, 0.7845], ["O", 0.3847, 0.6019, 0.7798], ["Sr", 0.6648, 0.5864, 0.8061], ["Hf", 0.9335, 0.7795, 0.924], ["O", 0.984, 0.4948, 0.6528], ["Hf", 0.3296, 0.2134, 0.7504], ["Hf", 0.805, 0.9998, 0.6886], ["N", 0.9958, 0.4996, 0.9609], ["Hf", 0.0033, 0.5753, 0.8695], ["N", 0.7617, 0.1859, 0.7769], ["Hf", 0.06, 0.3082, 0.8609], ["Hf", 0.0045, 0.3686, 0.6837], ["O", 0.6162, 0.8815, 0.79], ["Hf", 0.7856, 0.8788, 0.8699], ["Sr", 0.4065, 0.8589, 0.6866], ["O", 0.237, 0.4531, 0.8377], ["O", 0.0487, 0.007, 0.9261], ["O", 0.9878, 0.1769, 0.7061], ["O", 0.2038, 0.8413, 0.6539], ["O", 0.3455, 0.6562, 0.6536], ["O", 0.8036, 0.0114, 0.9066], ["N", 0.5537, 0.2967, 0.7397], ["N", 0.1613, 0.8319, 0.9613], ["Hf", 0.5591, 0.7828, 0.7499], ["O", 0.4985, 0.5021, 0.9615], ["O", 0.1382, 0.3009, 0.9627], ["Sr", 0.0073, 0.6955, 0.684], ["O", 0.7435, 0.7298, 0.9059], ["O", 0.003, 0.011, 0.6556], ["O", 0.9769, 0.3273, 0.9055], ["O", 0.9759, 0.867, 0.8748], ["Sr", 0.4761, 0.6339, 0.9242], ["Hf", 0.0302, 0.8279, 0.8291], ["N", 0.4908, 0.013, 0.961], ["N", 0.5933, 0.2924, 0.838], ["O", 0.3218, 0.1755, 0.9652], ["O", 0.2075, 0.0444, 0.8398], ["O", 0.8256, 0.6784, 0.6517], ["N", 0.8272, 0.1717, 0.9577], ["O", 0.4135, 0.8603, 0.7441], ["O", 0.664, 0.19, 0.905], ["O", 0.0537, 0.439, 0.7756], ["O", 0.7196, 0.7216, 0.7588], ["Hf", 0.322, 0.0206, 0.9432], ["O", 0.8457, 0.695, 0.9631], ["Sr", 0.4404, 0.7441, 0.8291], ["Hf", 0.7726, 0.4507, 0.7393], ["Hf", 0.33, 0.5047, 0.6857], ["N", 0.335, 0.168, 0.658], ["O", 0.3189, 0.0464, 0.8976], ["O", 0.3543, 0.2959, 0.7954], ["O", 0.9993, 0.2371, 0.8113], ["Hf", 0.6609, 0.1678, 0.8604], ["Hf", 0.1704, 0.1491, 0.684], ["N", 0.1632, 0.3324, 0.6589], ["O", 0.9484, 0.6703, 0.7356], ["O", 0.3246, 0.6644, 0.9623]]}, "structure_after_r2scan": {"lattice_angstrom": [[9.228, 5.328, 0.0], [-9.228, 5.328, 0.0], [0.0, 0.0, 44.395]], "sites_fractional": [["Si", 0.9977, 0.4985, 0.6165], ["Si", 0.1762, 0.8336, 0.6181], ["Si", 0.0038, 0.0008, 0.6182], ["Si", 0.1678, 0.3316, 0.6199], ["Si", 0.3322, 0.6589, 0.6177], ["Si", 0.3364, 0.1692, 0.6197], ["Si", 0.501, 0.4984, 0.6191], ["Si", 0.6706, 0.8343, 0.6182], ["Si", 0.5015, 0.0018, 0.609], ["Si", 0.6661, 0.334, 0.6177], ["Si", 0.8332, 0.6686, 0.6155], ["Si", 0.8358, 0.165, 0.6188], ["C", 0.1682, 0.6642, 0.6033], ["C", 0.3357, 0.0028, 0.6027], ["C", 0.1687, 0.1667, 0.604], ["C", 0.3336, 0.4961, 0.6034], ["C", 0.5009, 0.8323, 0.6044], ["C", 0.5009, 0.333, 0.6035], ["C", 0.6653, 0.6677, 0.6028], ["C", 0.8353, 0.9996, 0.6039], ["C", 0.6708, 0.1677, 0.6035], ["C", 0.8324, 0.4998, 0.6028], ["C", 0.0062, 0.8349, 0.6039], ["C", 0.0003, 0.3315, 0.6041], ["Si", 0.1663, 0.6655, 0.5609], ["Si", 0.3329, 0.001, 0.5599], ["Si", 0.1675, 0.1675, 0.5614], ["Si", 0.3325, 0.4981, 0.5612], ["Si", 0.5, 0.8323, 0.5601], ["Si", 0.4996, 0.3337, 0.5612], ["Si", 0.666, 0.6667, 0.5607], ["Si", 0.8343, 0.9999, 0.5611], ["Si", 0.668, 0.1676, 0.5599], ["Si", 0.8326, 0.5, 0.5606], ["Si", 0.0015, 0.8338, 0.5611], ["Si", 0.0006, 0.3326, 0.5612], ["C", 0.1667, 0.5, 0.5465], ["C", 0.3333, 0.8333, 0.5465], ["C", 0.1667, 1.0, 0.5465], ["C", 0.3333, 0.3333, 0.5465], ["C", 0.5, 0.6667, 0.5465], ["C", 0.5, 0.1667, 0.5465], ["C", 0.6667, 0.5, 0.5465], ["C", 0.8333, 0.8333, 0.5465], ["C", 0.6667, 1.0, 0.5465], ["C", 0.8333, 0.3333, 0.5465], ["C", 0.0, 0.6667, 0.5465], ["C", 0.0, 0.1667, 0.5465], ["Si", 0.1667, 0.5, 0.5039], ["Si", 0.3333, 0.8333, 0.5039], ["Si", 0.1667, 1.0, 0.5039], ["Si", 0.3333, 0.3333, 0.5039], ["Si", 0.5, 0.6667, 0.5039], ["Si", 0.5, 0.1667, 0.5039], ["Si", 0.6667, 0.5, 0.5039], ["Si", 0.8333, 0.8333, 0.5039], ["Si", 0.6667, 1.0, 0.5039], ["Si", 0.8333, 0.3333, 0.5039], ["Si", 0.0, 0.6667, 0.5039], ["Si", 0.0, 0.1667, 0.5039], ["C", 0.1667, 0.6667, 0.4896], ["C", 0.3333, 0.0, 0.4896], ["C", 0.1667, 0.1667, 0.4896], ["C", 0.3333, 0.5, 0.4896], ["C", 0.5, 0.8333, 0.4896], ["C", 0.5, 0.3333, 0.4896], ["C", 0.6667, 0.6667, 0.4896], ["C", 0.8333, 0.0, 0.4896], ["C", 0.6667, 0.1667, 0.4896], ["C", 0.8333, 0.5, 0.4896], ["C", 0.0, 0.8333, 0.4896], ["C", 0.0, 0.3333, 0.4896], ["Si", 0.1667, 0.6667, 0.4471], ["Si", 0.3333, 0.0, 0.4471], ["Si", 0.1667, 0.1667, 0.4471], ["Si", 0.3333, 0.5, 0.4471], ["Si", 0.5, 0.8333, 0.4471], ["Si", 0.5, 0.3333, 0.4471], ["Si", 0.6667, 0.6667, 0.4471], ["Si", 0.8333, 0.0, 0.4471], ["Si", 0.6667, 0.1667, 0.4471], ["Si", 0.8333, 0.5, 0.4471], ["Si", 0.0, 0.8333, 0.4471], ["Si", 0.0, 0.3333, 0.4471], ["C", 1.0, 0.5, 0.4331], ["C", 0.1667, 0.8333, 0.4331], ["C", 0.0, 0.0, 0.4331], ["C", 0.1667, 0.3333, 0.4331], ["C", 0.3333, 0.6667, 0.4331], ["C", 0.3333, 0.1667, 0.4331], ["C", 0.5, 0.5, 0.4331], ["C", 0.6667, 0.8333, 0.4331], ["C", 0.5, 1.0, 0.4331], ["C", 0.6667, 0.3333, 0.4331], ["C", 0.8333, 0.6667, 0.4331], ["C", 0.8333, 0.1667, 0.4331], ["Si", 1.0, 0.5, 0.3904], ["Si", 0.1667, 0.8333, 0.3904], ["Si", 0.0, 0.0, 0.3904], ["Si", 0.1667, 0.3333, 0.3904], ["Si", 0.3333, 0.6667, 0.3904], ["Si", 0.3333, 0.1667, 0.3904], ["Si", 0.5, 0.5, 0.3904], ["Si", 0.6667, 0.8333, 0.3904], ["Si", 0.5, 1.0, 0.3904], ["Si", 0.6667, 0.3333, 0.3904], ["Si", 0.8333, 0.6667, 0.3904], ["Si", 0.8333, 0.1667, 0.3904], ["C", 0.1667, 0.6667, 0.3762], ["C", 0.3333, 0.0, 0.3762], ["C", 0.1667, 0.1667, 0.3762], ["C", 0.3333, 0.5, 0.3762], ["C", 0.5, 0.8333, 0.3762], ["C", 0.5, 0.3333, 0.3762], ["C", 0.6667, 0.6667, 0.3762], ["C", 0.8333, 0.0, 0.3762], ["C", 0.6667, 0.1667, 0.3762], ["C", 0.8333, 0.5, 0.3762], ["C", 0.0, 0.8333, 0.3762], ["C", 0.0, 0.3333, 0.3762], ["H", 0.1667, 0.6667, 0.3521], ["H", 0.3333, 0.0, 0.3521], ["H", 0.1667, 0.1667, 0.3521], ["H", 0.3333, 0.5, 0.3521], ["H", 0.5, 0.8333, 0.3521], ["H", 0.5, 0.3333, 0.3521], ["H", 0.6667, 0.6667, 0.3521], ["H", 0.8333, 0.0, 0.3521], ["H", 0.6667, 0.1667, 0.3521], ["H", 0.8333, 0.5, 0.3521], ["H", 0.0, 0.8333, 0.3521], ["H", 0.0, 0.3333, 0.3521], ["Si", 0.9993, 0.5, 0.0001], ["Si", 0.1639, 0.8309, 0.001], ["Si", 0.9996, 0.9998, 0.0081], ["Si", 0.1609, 0.3295, 0.9988], ["Si", 0.332, 0.6647, 0.0001], ["Si", 0.3335, 0.1692, 0.0013], ["Si", 0.4985, 0.4984, 0.9975], ["Si", 0.6597, 0.8315, 0.998], ["Si", 0.4959, 0.0009, 0.9986], ["Si", 0.6674, 0.3357, 0.9987], ["Si", 0.8305, 0.6688, 0.9993], ["Si", 0.8328, 0.1708, 0.9972], ["C", 0.1663, 0.6658, 0.0147], ["C", 0.3307, 0.0001, 0.0146], ["C", 0.1658, 0.1676, 0.0151], ["C", 0.33, 0.4964, 0.0129], ["C", 0.4974, 0.8337, 0.0136], ["C", 0.501, 0.3345, 0.0137], ["C", 0.6641, 0.6682, 0.013], ["C", 0.8306, 0.0004, 0.012], ["C", 0.6659, 0.1669, 0.0129], ["C", 0.8327, 0.5028, 0.0137], ["C", 0.9979, 0.8324, 0.0152], ["C", 0.9974, 0.3319, 0.0139], ["Si", 0.167, 0.6663, 0.0568], ["Si", 0.3337, 0.9999, 0.0567], ["Si", 0.1672, 0.1674, 0.0578], ["Si", 0.3324, 0.4993, 0.0558], ["Si", 0.4992, 0.8329, 0.0561], ["Si", 0.5011, 0.3339, 0.0562], ["Si", 0.6653, 0.6664, 0.0558], ["Si", 0.832, 0.0, 0.0568], ["Si", 0.6668, 0.1672, 0.0557], ["Si", 0.8326, 0.5002, 0.0561], ["Si", 0.9997, 0.8326, 0.0578], ["Si", 0.9992, 0.3333, 0.0562], ["C", 0.1667, 0.5, 0.0708], ["C", 0.3333, 0.8333, 0.0708], ["C", 0.1667, 1.0, 0.0708], ["C", 0.3333, 0.3333, 0.0708], ["C", 0.5, 0.6667, 0.0708], ["C", 0.5, 0.1667, 0.0708], ["C", 0.6667, 0.5, 0.0708], ["C", 0.8333, 0.8333, 0.0708], ["C", 0.6667, 1.0, 0.0708], ["C", 0.8333, 0.3333, 0.0708], ["C", 0.0, 0.6667, 0.0708], ["C", 0.0, 0.1667, 0.0708], ["Si", 0.1667, 0.5, 0.1134], ["Si", 0.3333, 0.8333, 0.1134], ["Si", 0.1667, 1.0, 0.1134], ["Si", 0.3333, 0.3333, 0.1134], ["Si", 0.5, 0.6667, 0.1134], ["Si", 0.5, 0.1667, 0.1134], ["Si", 0.6667, 0.5, 0.1134], ["Si", 0.8333, 0.8333, 0.1134], ["Si", 0.6667, 1.0, 0.1134], ["Si", 0.8333, 0.3333, 0.1134], ["Si", 0.0, 0.6667, 0.1134], ["Si", 0.0, 0.1667, 0.1134], ["C", 0.1667, 0.6667, 0.1276], ["C", 0.3333, 0.0, 0.1276], ["C", 0.1667, 0.1667, 0.1276], ["C", 0.3333, 0.5, 0.1276], ["C", 0.5, 0.8333, 0.1276], ["C", 0.5, 0.3333, 0.1276], ["C", 0.6667, 0.6667, 0.1276], ["C", 0.8333, 0.0, 0.1276], ["C", 0.6667, 0.1667, 0.1276], ["C", 0.8333, 0.5, 0.1276], ["C", 0.0, 0.8333, 0.1276], ["C", 0.0, 0.3333, 0.1276], ["Si", 0.1667, 0.6667, 0.1702], ["Si", 0.3333, 0.0, 0.1702], ["Si", 0.1667, 0.1667, 0.1702], ["Si", 0.3333, 0.5, 0.1702], ["Si", 0.5, 0.8333, 0.1702], ["Si", 0.5, 0.3333, 0.1702], ["Si", 0.6667, 0.6667, 0.1702], ["Si", 0.8333, 0.0, 0.1702], ["Si", 0.6667, 0.1667, 0.1702], ["Si", 0.8333, 0.5, 0.1702], ["Si", 0.0, 0.8333, 0.1702], ["Si", 0.0, 0.3333, 0.1702], ["C", 1.0, 0.5, 0.1842], ["C", 0.1667, 0.8333, 0.1842], ["C", 0.0, 0.0, 0.1842], ["C", 0.1667, 0.3333, 0.1842], ["C", 0.3333, 0.6667, 0.1842], ["C", 0.3333, 0.1667, 0.1842], ["C", 0.5, 0.5, 0.1842], ["C", 0.6667, 0.8333, 0.1842], ["C", 0.5, 1.0, 0.1842], ["C", 0.6667, 0.3333, 0.1842], ["C", 0.8333, 0.6667, 0.1842], ["C", 0.8333, 0.1667, 0.1842], ["Si", 1.0, 0.5, 0.2269], ["Si", 0.1667, 0.8333, 0.2269], ["Si", 0.0, 0.0, 0.2269], ["Si", 0.1667, 0.3333, 0.2269], ["Si", 0.3333, 0.6667, 0.2269], ["Si", 0.3333, 0.1667, 0.2269], ["Si", 0.5, 0.5, 0.2269], ["Si", 0.6667, 0.8333, 0.2269], ["Si", 0.5, 1.0, 0.2269], ["Si", 0.6667, 0.3333, 0.2269], ["Si", 0.8333, 0.6667, 0.2269], ["Si", 0.8333, 0.1667, 0.2269], ["C", 0.1667, 0.6667, 0.2411], ["C", 0.3333, 0.0, 0.2411], ["C", 0.1667, 0.1667, 0.2411], ["C", 0.3333, 0.5, 0.2411], ["C", 0.5, 0.8333, 0.2411], ["C", 0.5, 0.3333, 0.2411], ["C", 0.6667, 0.6667, 0.2411], ["C", 0.8333, 0.0, 0.2411], ["C", 0.6667, 0.1667, 0.2411], ["C", 0.8333, 0.5, 0.2411], ["C", 0.0, 0.8333, 0.2411], ["C", 0.0, 0.3333, 0.2411], ["H", 0.1667, 0.6667, 0.2652], ["H", 0.3333, 0.0, 0.2652], ["H", 0.1667, 0.1667, 0.2652], ["H", 0.3333, 0.5, 0.2652], ["H", 0.5, 0.8333, 0.2652], ["H", 0.5, 0.3333, 0.2652], ["H", 0.6667, 0.6667, 0.2652], ["H", 0.8333, 0.0, 0.2652], ["H", 0.6667, 0.1667, 0.2652], ["H", 0.8333, 0.5, 0.2652], ["H", 0.0, 0.8333, 0.2652], ["H", 0.0, 0.3333, 0.2652], ["O", 0.9252, 0.0268, 0.7645], ["Hf", 0.8311, 0.0203, 0.8055], ["Hf", 0.1654, 0.0705, 0.8834], ["O", 0.6867, 0.3439, 0.962], ["Hf", 0.9441, 0.8517, 0.7477], ["O", 0.6736, 0.8404, 0.6559], ["O", 0.807, 0.4942, 0.7818], ["O", 0.4666, 0.0054, 0.8451], ["N", 0.1715, 0.5262, 0.7057], ["Sr", 0.6806, 0.5016, 0.8777], ["N", 0.6819, 0.9796, 0.7238], ["O", 0.9138, 0.5601, 0.907], ["N", 0.5066, 0.5019, 0.6575], ["O", 0.3462, 0.3185, 0.708], ["Sr", 0.1672, 0.6755, 0.7613], ["Hf", 0.1666, 0.6569, 0.9393], ["O", 0.1762, 0.2792, 0.756], ["Hf", 0.57, 0.0831, 0.7435], ["O", 0.622, 0.6823, 0.8556], ["O", 0.9922, 0.0844, 0.8664], ["O", 0.8326, 0.1599, 0.656], ["Hf", 0.6731, 0.6564, 0.6821], ["O", 0.2182, 0.6304, 0.8954], ["Hf", 0.9594, 0.2315, 0.7515], ["O", 0.8655, 0.3366, 0.7225], ["O", 0.6608, 0.3194, 0.6539], ["O", 0.6488, 0.8467, 0.9612], ["O", 0.8909, 0.6123, 0.8425], ["O", 0.5135, 0.6599, 0.7095], ["Hf", 0.2313, 0.3959, 0.7948], ["O", 0.1673, 0.8249, 0.9099], ["Hf", 0.3243, 0.8661, 0.8787], ["O", 0.8579, 0.8481, 0.7032], ["O", 0.7073, 0.5066, 0.7003], ["O", 0.1659, 0.0371, 0.7254], ["O", 0.7288, 0.0078, 0.8468], ["Hf", 0.4224, 0.1449, 0.8173], ["O", 0.2074, 0.27, 0.8935], ["O", 0.4017, 0.0739, 0.7755], ["N", 0.1851, 0.7458, 0.8434], ["O", 0.5001, 0.8751, 0.8991], ["Hf", 0.8355, 0.3557, 0.806], ["Hf", 0.5216, 0.2883, 0.6871], ["N", 0.9139, 0.3549, 0.8499], ["Hf", 0.6457, 0.9998, 0.9333], ["O", 0.5089, 0.0972, 0.7004], ["Hf", 0.0103, 0.1785, 0.929], ["Hf", 0.839, 0.3561, 0.9347], ["O", 0.8698, 0.8683, 0.8246], ["O", 0.0507, 0.8318, 0.7846], ["O", 0.3879, 0.597, 0.7797], ["Sr", 0.6843, 0.6118, 0.8054], ["Hf", 0.9535, 0.7786, 0.9254], ["O", 0.9861, 0.4933, 0.6532], ["Hf", 0.333, 0.2101, 0.7509], ["Hf", 0.8088, 0.0004, 0.6889], ["N", 0.004, 0.4971, 0.9618], ["Hf", 0.0275, 0.5658, 0.8678], ["N", 0.7701, 0.1756, 0.7795], ["Hf", 0.0739, 0.2956, 0.8594], ["Hf", 0.0056, 0.3662, 0.6842], ["O", 0.6318, 0.8599, 0.792], ["Hf", 0.8012, 0.8735, 0.8718], ["Sr", 0.402, 0.8484, 0.6877], ["O", 0.2491, 0.4597, 0.8386], ["O", 0.0671, 0.009, 0.9267], ["O", 0.9902, 0.1767, 0.7065], ["O", 0.2083, 0.8418, 0.6538], ["O", 0.3463, 0.6527, 0.6539], ["O", 0.8105, 0.0025, 0.909], ["N", 0.557, 0.2927, 0.7388], ["N", 0.1534, 0.8235, 0.9627], ["Hf", 0.563, 0.7761, 0.7509], ["O", 0.5009, 0.4999, 0.9619], ["O", 0.1389, 0.2942, 0.9628], ["Sr", 0.0091, 0.6969, 0.683], ["O", 0.7604, 0.7245, 0.9069], ["O", 0.0053, 0.0105, 0.6554], ["O", 0.9948, 0.3281, 0.9052], ["O", 0.9917, 0.8557, 0.8758], ["Sr", 0.4874, 0.6326, 0.9243], ["Hf", 0.0473, 0.8255, 0.8295], ["N", 0.4851, 0.0037, 0.96], ["N", 0.6323, 0.2863, 0.8317], ["O", 0.3215, 0.1675, 0.9649], ["O", 0.2236, 0.0412, 0.8399], ["O", 0.8261, 0.6784, 0.6516], ["N", 0.8341, 0.1721, 0.9575], ["O", 0.4201, 0.8584, 0.7455], ["O", 0.6817, 0.1962, 0.9045], ["O", 0.0491, 0.4221, 0.7799], ["O", 0.7315, 0.722, 0.7564], ["Hf", 0.315, 0.0115, 0.9418], ["O", 0.8476, 0.6957, 0.9633], ["Sr", 0.448, 0.7344, 0.8305], ["Hf", 0.7751, 0.4536, 0.738], ["Hf", 0.332, 0.5006, 0.6861], ["N", 0.3352, 0.1664, 0.658], ["O", 0.3549, 0.0705, 0.8967], ["O", 0.3644, 0.292, 0.7959], ["O", 0.0341, 0.2134, 0.8145], ["Hf", 0.6749, 0.1541, 0.8608], ["Hf", 0.1704, 0.1459, 0.684], ["N", 0.1639, 0.3295, 0.6593], ["O", 0.9587, 0.6708, 0.7343], ["O", 0.3276, 0.6627, 0.9625]]}, "definitions": "The barrier for holes is the channel's valence edge less the insulator's, and that for electrons is the insulator's conduction edge less the channel's. By our own rule, the glass's valence edge passes over one filled level for every 20 anions, which in oxides usually puts it 0.2 to 0.7 eV under the highest, and with nitrogen can put it further. Its conduction edge passes over up to as many empty levels that are spread over fewer than ten atoms.", "run_times": ["r²SCAN and HSE06 on the channel's crystal (8 atoms): 8 s on 16 vCPUs (Intel Xeon).", "melt, quench and vibrations of the glass with PET-MAD, 6 runs (105 atoms): 1,721 to 2,619 s each on 4 vCPUs (AMD EPYC).", "r²SCAN relaxation of the glass in the DFT code, 6 runs (105 atoms): 203 to 1,195 s each on 16 vCPUs (AMD EPYC, Intel Xeon).", "levels of the glass in the DFT code, once with HSE06 and twice with dielectric-dependent PBE0, 6 runs (105 atoms): 638 to 1,924 s each on 16 vCPUs (AMD EPYC, Intel Xeon).", "melt and quench of the insulator on the channel with PET-MAD, 10 runs (274 atoms): 914 to 1,472 s each on 16 vCPUs (AMD EPYC, Intel Xeon).", "r²SCAN relaxation of the stack in the DFT code, 10 runs (370 atoms): 238 to 1,042 s each on 16 vCPUs (AMD EPYC, Intel Xeon)."]}